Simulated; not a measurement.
{"step": "CH3C(C)NH2* → CH2C(C)NH2* + H*", "face": "CoSi₂(110)", "about": "Part of a network of reactions for the thermal atomic layer deposition of CoSi2 on itself. The slab was cut from the crystal at rev-vdW-DF2's lattice (a = 5.349 Å), and is 7.6 Å thick, with its lowest 60% of atoms held and Co and Si outermost. In rev-vdW-DF2 its surface energy is 16% above that of the lowest face that was tried, (111), at chemical potentials midway between those of the film's equilibria with its two neighbouring solids. In rev-vdW-DF2's tests of this slab with Cl, CO and an adatom, a finer k-mesh than the energies' moved an energy of adsorption by up to 0.03 eV (1.8%), a wider cell (where the site was the same) by 0.02 eV (1.3%), and more held layers by 0.03 eV (1.8%), where the percentages are of those energies' mean size.", "method": "Plane-wave PAW DFT in our DFT code. rev-vdW-DF2 made the structures and vibrations, from starts that learned potentials proposed, and r²SCAN+rVV10, optB88-vdW and RPBE are single points on those structures. optB88-vdW is close kin to rev-vdW-DF2, so their agreement shows little, and RPBE has no dispersion, so it binds large fragments too weakly. A star marks what is adsorbed. Each fragment is alone in its cell on a clean face, where a film that grows is crowded and rough. Energies are electronic, with no zero-point energy unless they say so. The slab is Co30Si60, with its lowest 54 atoms held, in a cell of 1.21 nm² by 25 Å, with a dipole correction. Its k-mesh is 2×2 shifted for structures and 3×3 shifted for energies, which are extrapolated from a Gaussian smearing of 0.2 eV. Each energy had a search for lower electronic states. rev-vdW-DF2's also tested for a magnet, and the other methods have spin only where it found one. Wavenumbers are with the slab held still, so by the reduced mass the stretch of a bond to one of its atoms is too low, by up to about half where that atom is much the lighter. Reactants and products are each at their lowest found, and apart, from runs that aren't among those timed here. Atoms count as bonded within 1.22 times the sum of their covalent radii plus 0.1 Å, and hollows of different stacking aren't told apart.", "search": "The learned potential PET-MAD began 18 scans and 40 guesses with the bonds half made, and refined the lowest, which it also tried at 24 other places. Another learned potential climbed from 32 copies of the lowest tops. DFT tried 3 of the lowest paths, and a lower one may exist. Moves between sites and conformers are taken to be faster than the step. One calculator jumped between all these structures, which is the likely cause of any warning on its trajectory's energy.", "known_errors": ["Against 15 barriers of small molecules on Ru, Rh, Ir and NiAl, derived from measurements (three are those of functionals that match molecular beams, one of them RPBE), the mean absolute error was 0.41 eV (46% of the mean size) in rev-vdW-DF2, 0.50 (55%) in r²SCAN+rVV10, 0.35 (39%) in optB88-vdW and 0.16 (18%) in RPBE. On average rev-vdW-DF2 put the 7 from the gas 0.56 eV (77%) too low, the 5 splittings on the surface 0.29 eV (31%) too low and the 3 recombinations 0.28 eV (22%) too high. In rev-vdW-DF2, 29 differences between them of over 0.2 eV (0.87 on average) were 58% off, and 86% had the right sign. So rev-vdW-DF2 missed our pass mark (0.2 eV and 25%, with differences under 50% off and 85% right in sign). RPBE met it. Trends between faces are barely tested. No measured case had a halogen, a precursor or a large ligand, or was on Mo or a silicide.", "A random 162 steps were searched again on PET-MAD alone, about three times as hard and from another seed. In rev-vdW-DF2 its top was over 0.1 eV lower (about 14% of a typical barrier) in 24, and that much higher in 11. Only 10 of the lower ones were converged saddles that lead to the products, and those were at most 0.5 eV lower.", "As a test of the program alone, VASP made r²SCAN+rVV10 single points on the same structures for 1099 steps of smaller fragments without spin. Its barriers differed from our DFT code's by a mean 0.004 eV (0.6% of their mean size), and by at most 0.03."], "outcome": "The top is a saddle that was converged on DFT's forces, with a negative curvature along its mode. DFT relaxations from its two sides gave the structures before and after it. Those could stop at 0.05 eV/Å, so either may be a shelf and no true minimum.", "top_above_the_reactants_eV": {"rev-vdW-DF2": 1.12, "r²SCAN+rVV10": 1.1, "optB88-vdW": 1.2, "RPBE": 1.4, "range": "0.30 eV, 25% of their mean size (0.10 eV without RPBE)"}, "reaction_energy_eV": {"rev-vdW-DF2": 0.34, "r²SCAN+rVV10": 0.08, "optB88-vdW": 0.49, "RPBE": 0.98, "range": "0.90 eV, 190% of their mean size (0.41 eV without RPBE)", "signs": "agree"}, "rates": {"about": "By transition-state theory, at kT/h over the highest in free energy of the top and the two sides, with no tunnelling, diffusion or count of equivalent paths. Where two fragments meet, a constant is per site, and is to be multiplied by both coverages. The adsorbate's atoms vibrate harmonically on a rigid slab, with imaginary modes and those under 50 cm⁻¹ raised to that, which understates the entropy of what is loosely bound.", "°C": [200, 300, 400], "forward": {"rev-vdW-DF2_zero_point_change_to_the_top_eV": -0.14, "rev-vdW-DF2_prefactor_over_the_top_at_300_°C_per_s": "1.2e+11", "log10_rate_constant_per_s": {"rev-vdW-DF2": [0.6, 2.5, 3.7], "r²SCAN+rVV10": [0.9, 2.6, 3.9], "optB88-vdW": [-0.2, 1.8, 3.1], "RPBE": [-2.4, -0.1, 1.6], "range": [3.3, 2.7, 2.3], "range_without_RPBE": [1.1, 0.8, 0.8]}}, "backward": {"rev-vdW-DF2_zero_point_change_to_the_top_eV": -0.04, "rev-vdW-DF2_prefactor_over_the_top_at_300_°C_per_s": "6.3e+13", "log10_rate_constant_per_s": {"rev-vdW-DF2": [5.8, 7.3, 8.3], "r²SCAN+rVV10": [3.3, 5.2, 6.6], "optB88-vdW": [6.5, 7.9, 8.8], "RPBE": [9.6, 10.4, 11.0], "range": [6.3, 5.2, 4.4], "range_without_RPBE": [3.2, 2.7, 2.2]}}}, "in_rev-vdW-DF2": {"apart": {"CH3C(C)NH2*": "C to 2 Si", "CH2C(C)NH2*": "C to 2 Si; C to 1 Co and 1 Si; H to 1 Co; N to 1 Si", "H*": "H to 1 Co and 1 Si"}, "along_the_path": {"before": {"eV_against_the_top_on_the_structures_mesh": -1.12, "parting_C3–H4_Å": 1.1, "bonded": "C to 2 Si"}, "top": {"eV_against_the_top_on_the_structures_mesh": 0.0, "parting_C3–H4_Å": 1.66, "bonded": "C to 2 Si; C to 1 Co; H to 1 Co and 1 Si"}, "after": {"eV_against_the_top_on_the_structures_mesh": -0.1, "parting_C3–H4_Å": 2.08, "bonded": "C to 2 Si; C to 1 Co; H to 1 Co and 1 Si"}}, "at_the_top": {"bonds_to_the_slab_Å": {"C1–Si(s)": [1.85, 1.85], "C3–Co(s)": [2.28], "H4–Co(s)": [1.58], "H4–Si(s)": [1.74]}, "own_bonds_Å": {"C1–C2": 1.39, "C2–C3": 1.48, "C3–H5": 1.09, "C3–H6": 1.1, "C2–N7": 1.35, "N7–H8": 1.02, "N7–H9": 1.01}, "bader_charge_e": -1.65, "bader_charges_e": {"C1": -1.45, "C2": 0.49, "C3": -0.16, "H4": -0.29, "H5": 0.06, "H6": 0.02, "N7": -1.12, "H8": 0.4, "H9": 0.4}, "work_function_eV": {"clean": 5.09, "with_it": 4.38}, "d_band_centre_of_the_bonded_atoms_when_clean_eV": -1.17, "largest_move_of_a_slab_atom_Å": 0.2, "wavenumbers_cm-1": "494i 88 149 232 272 328 344 363 493 536 594 666 748 775 927 951 1031 1105 1333 1414 1444 1573 1591 2988 3062 3432 3568", "structure_Å": "C1 0.00 0.00 1.20; C2 0.05 0.96 2.21; C3 1.25 1.82 2.30; H4 0.62 2.85 1.16; H5 2.19 1.25 2.40; H6 1.21 2.61 3.06; N7 -1.01 1.26 3.00; H8 -1.92 0.86 2.78; H9 -0.98 2.07 3.61; Si(s) -1.32 -0.62 0.06; Si(s) 1.30 0.18 -0.10; Co(s) 1.82 2.48 0.19; Si(s) -0.13 3.87 -0.03"}}, "run_times": ["a search for a fragment's poses with the learned potential PET-MAD (99 atoms): 1,450 s on 16 vCPUs (Intel Xeon).", "a search for a step's saddles with the learned potential PET-MAD (99 atoms): 1,459 s on 16 vCPUs (AMD EPYC).", "rev-vdW-DF2 search for a saddle and its ends in our DFT code, with the learned potential PET-MAD choosing the steps (99 atoms): 781 s on 16 vCPUs (AMD EPYC).", "rev-vdW-DF2 relaxation of a slab in our DFT code (90 atoms): 25 s on 16 vCPUs (AMD EPYC).", "rev-vdW-DF2 single point on a slab in our DFT code, with a search for lower electronic states, 3 runs (90 to 99 atoms): 59 to 571 s each on 16 vCPUs (AMD EPYC, Intel Xeon).", "r²SCAN+rVV10 single point on a slab in our DFT code, with a search for lower electronic states, 2 runs (90 to 99 atoms): 127 to 132 s each on 16 vCPUs (AMD EPYC).", "optB88-vdW single point on a slab in our DFT code, with a search for lower electronic states, 2 runs (90 to 99 atoms): 68 to 154 s each on 16 vCPUs (AMD EPYC, Intel Xeon).", "RPBE single point on a slab in our DFT code, with a search for lower electronic states, 2 runs (90 to 99 atoms): 38 to 68 s each on 16 vCPUs (AMD EPYC, Intel Xeon).", "searches for saddles and their ends with a learned potential, and not DFT (99 atoms): 27 s on one shared H100.", "rev-vdW-DF2 force constants of an adsorbate by finite differences in our DFT code, 2 runs (99 atoms): 513 to 609 s each on 16 vCPUs (AMD EPYC, Intel Xeon)."]}